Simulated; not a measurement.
{"pair": "Ti–Hf", "atomic_numbers": [22, 72], "series": ["Short-range repulsion between Ti and another atom", "Short-range repulsion between Hf and another atom"], "about": "The energy of two neutral atoms as they're pushed together, over that of the separate atoms in the same method. It sets how an ion scatters and slows in plasma etching, sputtering and implantation. Each value is that of the lowest electronic state found with the nuclei at rest. A real collision can be too fast to stay in that state, and can eject electrons, and in a solid the neighbours change the last few eV.", "method": "All-electron calculations in PySCF, spin-unrestricted, with scalar relativity (spin-free X2C), Gaussian nuclei, density fitting and no spin–orbit coupling. The basis is Dyall's uncontracted all-electron triple-zeta one, to which we added even-tempered diffuse functions, and d and f functions in its gaps. It has no counterpoise correction. Of the functionals, r²SCAN is the main one, and only ωB97M-V has a term for dispersion.", "search": "At each distance r²SCAN searched the spins and the numbers of filled σ, π, δ and φ orbitals, in the like double-zeta basis, with real orbitals and the symmetry C2v. It moved one electron at a time, tried the neighbouring distances' configurations and orbitals, and tried opposite spins on the two atoms. The other methods ranked up to twelve of its configurations within 2 eV of its lowest, in that basis. Its own lowest few and each of theirs were then run in the triple-zeta basis, where each method gives its lowest. They all start from r²SCAN's orbitals, so they can miss a state that it puts higher or lacks, as where Hartree–Fock would part the two spins further, or slide into another of the same symmetry. No solution's stability was tested, so one may be a saddle point, and too high. For each free atom, up to eight within 2 eV were run in every method. A d-block atom was also run from every high-spin filling of its s and d orbitals, and of their hybrids. Under about 100 eV, Hartree–Fock then made a like search of its own for the pair, and gives the lower of its two results. MP2 and CCSD(T) weren't run on that search's states.", "correlated_methods": "CCSD(T) is unrestricted MP2 in the triple-zeta basis, plus the difference between CCSD(T) and MP2 in the double-zeta one, without its highest empty orbitals. For the pair it's the lowest over the configurations that are lowest in r²SCAN, ωB97M-V or MP2. A run with an amplitude over 0.6 has broken down, and isn't counted, for the pair or for an atom. CCSD(T) also needs the same Hartree–Fock determinant in both bases. So under 100 eV it isn't given where a jump in the difference between their MP2 correlation energies suggests otherwise, as at about 0.2% of points. MP2 and CCSD(T) correlate the outer 34 of the 94 electrons, and are given only at distances where a gap still lies between those and the rest. In MP2 tests of four heavy pairs that freeze shallow shells, that raised the repulsion by up to 4% at 20 to 110 eV, and by up to 16% at a few eV.", "formulas": "ZBL, Kr–C and Molière aren't calculations of this pair. They're the general screened Coulomb formulas that simulators of sputtering and implantation use, with the last two on Firsov's screening length, as in SDTrimSP's manual (Mutzke et al., report IPP 2019-02).", "numerical_checks": "A sample of 89 pairs was searched again, about twice as widely. Atoms with open d shells are the hardest to search, and there is one such atom in 39 of those pairs, and two in 14. Of the sample's 1845 distances, the second search was over 0.05 eV lower at 5 (at worst by 0.08 eV, for Mg–La at 2.2 Å, or 4% of its energy of 2.11 eV), and the first at 4 (at worst by 0.12 eV, for Br–Zr at 2 Å, or 7.1% of its energy of -1.67 eV). At 24 test geometries of 12 pairs, a much finer grid, exact integrals on the same density, and dropping fewer nearly dependent functions each moved r²SCAN's repulsion by at most 0.004 eV, and at most 0.7%.", "lab_check": "This sort of pair hasn't been checked against measurements, which we have only for pairs of noble gases. Pairs of noble gases missed our check against 26 curves of 14 pairs, which were fitted to the scattering of fast beams between 1954 and 1974, and mostly come from one review (Leonas, Sov. Phys. Usp. 15, 266 (1973)). At the middles of those curves, from 0.4 to 78 eV, r²SCAN's closest approach is off by a mean 5.4% (the mark was 5%, the signed mean is +3.7% and the worst 13%), CCSD(T)'s by 5.4% and the ZBL formula's by 9.7%. In its changes between pairs, of a mean 0.61 Å, r²SCAN is off by 21% (the mark was a third), with the right sign in 219 of the 222 over 0.1 Å.", "doubts": ["CCSD(T) puts the free Ti atom's configuration that is lowest in r²SCAN 1.0 eV over another. So the two methods' curves end in unlike atoms, and r²SCAN's last few eV are less sure, as are the formulas' errors against them.", "All the methods lack spin–orbit coupling, which is strong in Hf. In rough tests of six pairs with W, Pt, Pb or Bi (smeared r²SCAN without spin, in the double-zeta basis), it raised the repulsion by 8 to 48% at 2 to 5 eV, and moved it by up to 5% near 35 eV, and by at most 0.6% over 200 eV. So the last few eV are probably too low, and the free atom's spin needn't be the real one's.", "Some of these results are doubtful; see the notes after them."], "free_atoms_in_r²SCAN": {"Ti": {"spin": 4, "highest_filled_level_eV": -2.77, "spin_in_other_methods": {"PBE0": 2, "ωB97M-V": 2, "Hartree–Fock": 2, "MP2": 2, "CCSD(T)": 2}}, "Hf": {"spin": 2, "highest_filled_level_eV": -3.78}}, "energies_eV": [{"distance_Å": 0.3, "r²SCAN": 8902.0, "LDA": 8884.1, "PBE0": 8897.3, "ωB97M-V": 8901.9, "Hartree–Fock": 8901.9, "ZBL": 9747.7, "Kr–C": 9109.4, "Molière": 9687.8}, {"distance_Å": 0.35, "r²SCAN": 5925.5, "LDA": 5910.6, "PBE0": 5922.1, "ωB97M-V": 5926.1, "Hartree–Fock": 5926.7, "ZBL": 6534.0, "Kr–C": 6087.3, "Molière": 6774.6}, {"distance_Å": 0.4, "r²SCAN": 4040.1, "LDA": 4027.4, "PBE0": 4037.3, "ωB97M-V": 4040.6, "Hartree–Fock": 4041.1, "ZBL": 4533.0, "Kr–C": 4200.5, "Molière": 4885.0}, {"distance_Å": 0.45, "r²SCAN": 2807.0, "LDA": 2796.6, "PBE0": 2805.1, "ωB97M-V": 2807.6, "Hartree–Fock": 2808.2, "ZBL": 3232.4, "Kr–C": 2974.7, "Molière": 3600.1}, {"distance_Å": 0.5, "r²SCAN": 2000.1, "LDA": 1991.3, "PBE0": 1999.0, "ωB97M-V": 2001.0, "Hartree–Fock": 2002.6, "ZBL": 2357.2, "Kr–C": 2152.4, "Molière": 2696.1}, {"distance_Å": 0.6, "r²SCAN": 1086.2, "LDA": 1079.3, "PBE0": 1085.9, "ωB97M-V": 1087.6, "Hartree–Fock": 1091.3, "ZBL": 1320.8, "Kr–C": 1186.7, "Molière": 1564.3}, {"distance_Å": 0.7, "r²SCAN": 619.7, "LDA": 613.9, "PBE0": 619.9, "ωB97M-V": 621.2, "Hartree–Fock": 626.6, "ZBL": 780.0, "Kr–C": 689.8, "Molière": 936.5}, {"distance_Å": 0.8, "r²SCAN": 359.2, "LDA": 354.2, "PBE0": 359.9, "ωB97M-V": 361.5, "Hartree–Fock": 368.1, "ZBL": 478.9, "Kr–C": 416.8, "Molière": 573.0}, {"distance_Å": 0.9, "r²SCAN": 211.4, "LDA": 207.1, "PBE0": 212.5, "ωB97M-V": 213.9, "Hartree–Fock": 221.9, "ZBL": 303.2, "Kr–C": 259.1, "Molière": 356.3}, {"distance_Å": 1.0, "r²SCAN": 127.7, "LDA": 123.9, "PBE0": 128.7, "ωB97M-V": 129.9, "Hartree–Fock": 137.7, "ZBL": 196.8, "Kr–C": 164.6, "Molière": 224.3}, {"distance_Å": 1.1, "r²SCAN": 78.89, "LDA": 75.48, "PBE0": 79.81, "ωB97M-V": 80.95, "Hartree–Fock": 88.42, "MP2": 76.55, "CCSD(T)": 80.85, "ZBL": 130.6, "Kr–C": 106.2, "Molière": 142.7}, {"distance_Å": 1.2, "r²SCAN": 48.84, "LDA": 45.6, "PBE0": 49.55, "ωB97M-V": 50.46, "Hartree–Fock": 57.65, "MP2": 46.66, "CCSD(T)": 50.6, "ZBL": 88.39, "Kr–C": 69.37, "Molière": 91.49}, {"distance_Å": 1.3, "r²SCAN": 29.35, "LDA": 26.24, "PBE0": 29.93, "ωB97M-V": 30.83, "Hartree–Fock": 37.71, "MP2": 27.13, "CCSD(T)": 30.85, "ZBL": 60.88, "Kr–C": 45.76, "Molière": 59.09}, {"distance_Å": 1.4, "r²SCAN": 16.95, "LDA": 14.02, "PBE0": 17.48, "ωB97M-V": 18.37, "Hartree–Fock": 24.88, "MP2": 14.82, "CCSD(T)": 18.25, "ZBL": 42.62, "Kr–C": 30.42, "Molière": 38.38}, {"distance_Å": 1.5, "r²SCAN": 9.189, "LDA": 6.428, "PBE0": 9.686, "ωB97M-V": 10.57, "Hartree–Fock": 16.5, "MP2": 7.224, "CCSD(T)": 10.33, "ZBL": 30.28, "Kr–C": 20.34, "Molière": 25.06}, {"distance_Å": 1.6, "r²SCAN": 4.49, "LDA": 1.889, "PBE0": 4.982, "ωB97M-V": 5.861, "Hartree–Fock": 11.12, "MP2": 2.575, "CCSD(T)": 5.537, "ZBL": 21.8, "Kr–C": 13.68, "Molière": 16.44}, {"distance_Å": 1.8, "r²SCAN": -0.149, "LDA": -2.446, "PBE0": 0.238, "ωB97M-V": 1.124, "Hartree–Fock": 5.733, "MP2": -1.706, "CCSD(T)": 0.748, "ZBL": 11.71, "Kr–C": 6.262, "Molière": 7.153}, {"distance_Å": 2.0, "r²SCAN": -1.579, "LDA": -3.681, "PBE0": -1.148, "ωB97M-V": -0.203, "Hartree–Fock": 3.262, "MP2": -0.972, "ZBL": 6.544, "Kr–C": 2.905, "Molière": 3.151}], "closest_approach": {"about": "The turning point of a head-on collision with that energy in the centre-of-mass frame, by interpolating each method's energies.", "values": [{"energy_eV": 1, "distance_Å": {"r²SCAN": 1.725, "LDA": 1.628, "PBE0": 1.746, "ωB97M-V": 1.81, "MP2": 1.642, "CCSD(T)": 1.776, "ZBL": 2.716, "Kr–C": 2.282, "Molière": 2.284}, "formulas'_errors_in_%_of_r²SCAN's_distance": {"ZBL": 57.5, "Kr–C": 32.3, "Molière": 32.4}, "of_the_methods_but_Hartree–Fock": {"spread_in_%_of_r²SCAN's_distance": 10.6, "against_ZBL": "all stop the atoms closer together"}}, {"energy_eV": 3, "distance_Å": {"r²SCAN": 1.644, "LDA": 1.57, "PBE0": 1.659, "ωB97M-V": 1.693, "MP2": 1.589, "CCSD(T)": 1.673, "ZBL": 2.286, "Kr–C": 1.992, "Molière": 2.012}, "formulas'_errors_in_%_of_r²SCAN's_distance": {"ZBL": 39.0, "Kr–C": 21.1, "Molière": 22.4}, "of_the_methods_but_Hartree–Fock": {"spread_in_%_of_r²SCAN's_distance": 7.5, "against_ZBL": "all stop the atoms closer together"}}, {"energy_eV": 10, "distance_Å": {"r²SCAN": 1.487, "LDA": 1.447, "PBE0": 1.495, "ωB97M-V": 1.51, "Hartree–Fock": 1.63, "MP2": 1.458, "CCSD(T)": 1.506, "ZBL": 1.853, "Kr–C": 1.68, "Molière": 1.719}, "formulas'_errors_in_%_of_r²SCAN's_distance": {"ZBL": 24.6, "Kr–C": 13.0, "Molière": 15.6}, "of_the_methods_but_Hartree–Fock": {"spread_in_%_of_r²SCAN's_distance": 4.2, "against_ZBL": "all stop the atoms closer together"}}, {"energy_eV": 30, "distance_Å": {"r²SCAN": 1.296, "LDA": 1.277, "PBE0": 1.3, "ωB97M-V": 1.305, "Hartree–Fock": 1.355, "MP2": 1.282, "CCSD(T)": 1.305, "ZBL": 1.503, "Kr–C": 1.403, "Molière": 1.458}, "formulas'_errors_in_%_of_r²SCAN's_distance": {"ZBL": 16.0, "Kr–C": 8.3, "Molière": 12.5}, "of_the_methods_but_Hartree–Fock": {"spread_in_%_of_r²SCAN's_distance": 2.2, "against_ZBL": "all stop the atoms closer together"}}, {"energy_eV": 100, "distance_Å": {"r²SCAN": 1.05, "LDA": 1.043, "PBE0": 1.053, "ωB97M-V": 1.055, "Hartree–Fock": 1.072, "ZBL": 1.168, "Kr–C": 1.114, "Molière": 1.18}, "formulas'_errors_in_%_of_r²SCAN's_distance": {"ZBL": 11.2, "Kr–C": 6.0, "Molière": 12.3}, "of_the_methods_but_Hartree–Fock": {"spread_in_%_of_r²SCAN's_distance": 1.1, "against_ZBL": "all stop the atoms closer together"}}, {"energy_eV": 300, "distance_Å": {"r²SCAN": 0.834, "LDA": 0.831, "PBE0": 0.834, "ωB97M-V": 0.835, "Hartree–Fock": 0.84, "ZBL": 0.902, "Kr–C": 0.869, "Molière": 0.937}, "formulas'_errors_in_%_of_r²SCAN's_distance": {"ZBL": 8.3, "Kr–C": 4.2, "Molière": 12.4}, "of_the_methods_but_Hartree–Fock": {"spread_in_%_of_r²SCAN's_distance": 0.5, "against_ZBL": "all stop the atoms closer together"}}, {"energy_eV": 1000, "distance_Å": {"r²SCAN": 0.614, "LDA": 0.613, "PBE0": 0.614, "ωB97M-V": 0.615, "Hartree–Fock": 0.615, "ZBL": 0.652, "Kr–C": 0.631, "Molière": 0.687}, "formulas'_errors_in_%_of_r²SCAN's_distance": {"ZBL": 6.1, "Kr–C": 2.7, "Molière": 11.8}, "of_the_methods_but_Hartree–Fock": {"spread_in_%_of_r²SCAN's_distance": 0.2, "against_ZBL": "all stop the atoms closer together"}}, {"energy_eV": 3000, "distance_Å": {"r²SCAN": 0.4406, "LDA": 0.4401, "PBE0": 0.4405, "ωB97M-V": 0.4406, "Hartree–Fock": 0.4406, "ZBL": 0.4615, "Kr–C": 0.4487, "Molière": 0.4813}, "formulas'_errors_in_%_of_r²SCAN's_distance": {"ZBL": 4.7, "Kr–C": 1.8, "Molière": 9.2}, "of_the_methods_but_Hartree–Fock": {"spread_in_%_of_r²SCAN's_distance": 0.1, "against_ZBL": "all stop the atoms closer together"}}]}, "momentum_transfer_cross_section": {"about": "The classical scattering integral of 1 − cos θ over the impact area, at that energy in the centre-of-mass frame, by our own quadrature. A calculated curve counts only where it's positive, so the pair's attraction is left out. The nuclear stopping is the energy that the moving atom loses to one at rest, integrated over the impact area, and so is that area times half its loss in a head-on collision. It's for the elements' mean masses, and leaves out electronic stopping.", "values": [{"energy_eV": 100, "area_Å²": {"r²SCAN": 4.0, "LDA": 3.94, "PBE0": 4.01, "ωB97M-V": 4.03, "ZBL": 4.98, "Kr–C": 4.49, "Molière": 4.97}, "formulas'_errors_in_%_of_r²SCAN's_area": {"ZBL": 24.6, "Kr–C": 12.3, "Molière": 24.3}, "nuclear_stopping": {"Ti on Hf": {"energy_in_the_laboratory_eV": 127, "eV_Å²": {"r²SCAN": 169.0, "ZBL": 211.0}}, "Hf on Ti": {"energy_in_the_laboratory_eV": 473, "eV_Å²": {"r²SCAN": 631.0, "ZBL": 786.0}}}}, {"energy_eV": 300, "area_Å²": {"r²SCAN": 2.56, "LDA": 2.55, "PBE0": 2.57, "ωB97M-V": 2.58, "ZBL": 3.05, "Kr–C": 2.81, "Molière": 3.23}, "formulas'_errors_in_%_of_r²SCAN's_area": {"ZBL": 18.7, "Kr–C": 9.7, "Molière": 25.9}, "nuclear_stopping": {"Ti on Hf": {"energy_in_the_laboratory_eV": 380, "eV_Å²": {"r²SCAN": 325.0, "ZBL": 386.0}}, "Hf on Ti": {"energy_in_the_laboratory_eV": 1419, "eV_Å²": {"r²SCAN": 1210.0, "ZBL": 1440.0}}}}, {"energy_eV": 1000, "area_Å²": {"r²SCAN": 1.45, "LDA": 1.45, "PBE0": 1.45, "ωB97M-V": 1.46, "ZBL": 1.65, "Kr–C": 1.54, "Molière": 1.82}, "formulas'_errors_in_%_of_r²SCAN's_area": {"ZBL": 13.3, "Kr–C": 5.9, "Molière": 25.4}, "nuclear_stopping": {"Ti on Hf": {"energy_in_the_laboratory_eV": 1268, "eV_Å²": {"r²SCAN": 615.0, "ZBL": 697.0}}, "Hf on Ti": {"energy_in_the_laboratory_eV": 4729, "eV_Å²": {"r²SCAN": 2290.0, "ZBL": 2600.0}}}}, {"energy_eV": 3000, "area_Å²": {"r²SCAN": 0.777, "LDA": 0.775, "PBE0": 0.777, "ωB97M-V": 0.777, "ZBL": 0.862, "Kr–C": 0.812, "Molière": 0.955}, "formulas'_errors_in_%_of_r²SCAN's_area": {"ZBL": 10.9, "Kr–C": 4.5, "Molière": 22.8}, "nuclear_stopping": {"Ti on Hf": {"energy_in_the_laboratory_eV": 3805, "eV_Å²": {"r²SCAN": 986.0, "ZBL": 1090.0}}, "Hf on Ti": {"energy_in_the_laboratory_eV": 14187, "eV_Å²": {"r²SCAN": 3680.0, "ZBL": 4080.0}}}}]}, "electronic_states": {"about": "In r²SCAN. The screening is the energy as a share of the bare nuclei's repulsion. The spin is the excess of electrons with one spin over those with the other, or 2S. Where S² is well over S(S + 1), the determinant mixes several spin states, and its spin needn't be the true ground state's. Other methods' spins are given where their lowest configuration's differs. A dipole is positive if the second atom's end is. The next configuration's energy is over the lowest's, and is given only where one that was run lies within 1 eV. It has to differ in its numbers of σ, π, δ or φ electrons, or of doubly filled orbitals.", "values": [{"distance_Å": 0.3, "screening": 0.117, "electrons": "34 σ, 40 π, 16 δ, 4 φ", "spin": 0, "S²": 0.0, "highest_filled_level_eV": -5.53, "dipole_D": -1.85, "starts_tried": 7}, {"distance_Å": 0.35, "screening": 0.0909, "electrons": "34 σ, 40 π, 16 δ, 4 φ", "spin": 0, "S²": 0.0, "highest_filled_level_eV": -6.42, "dipole_D": 0.78, "starts_tried": 8}, {"distance_Å": 0.4, "screening": 0.0709, "electrons": "34 σ, 40 π, 16 δ, 4 φ", "spin": 0, "S²": 0.0, "highest_filled_level_eV": -6.16, "dipole_D": 1.14, "starts_tried": 7}, {"distance_Å": 0.45, "screening": 0.0554, "electrons": "34 σ, 40 π, 16 δ, 4 φ", "spin": 0, "S²": 0.0, "highest_filled_level_eV": -6.06, "dipole_D": 0.81, "starts_tried": 7}, {"distance_Å": 0.5, "screening": 0.0438, "electrons": "34 σ, 40 π, 16 δ, 4 φ", "spin": 0, "S²": 0.0, "highest_filled_level_eV": -5.91, "dipole_D": 0.6, "starts_tried": 7}, {"distance_Å": 0.6, "screening": 0.0286, "electrons": "34 σ, 40 π, 16 δ, 4 φ", "spin": 0, "S²": 0.0, "highest_filled_level_eV": -5.68, "dipole_D": 0.4, "starts_tried": 9}, {"distance_Å": 0.7, "screening": 0.019, "electrons": "34 σ, 40 π, 16 δ, 4 φ", "spin": 0, "S²": 0.0, "highest_filled_level_eV": -5.43, "dipole_D": 0.08, "starts_tried": 10}, {"distance_Å": 0.8, "screening": 0.0126, "electrons": "35 σ, 39 π, 16 δ, 4 φ", "spin": 2, "S²": 2.01, "highest_filled_level_eV": -4.57, "dipole_D": -0.7, "spin_in_other_methods": {"Hartree–Fock": 0}, "next_configuration_eV": 0.35, "starts_tried": 15}, {"distance_Å": 0.9, "screening": 0.00834, "electrons": "36 σ, 38 π, 16 δ, 4 φ", "spin": 2, "S²": 2.01, "highest_filled_level_eV": -4.87, "dipole_D": -0.44, "next_configuration_eV": 0.96, "starts_tried": 17}, {"distance_Å": 1.0, "screening": 0.0056, "electrons": "36 σ, 38 π, 16 δ, 4 φ", "spin": 2, "S²": 2.01, "highest_filled_level_eV": -4.58, "dipole_D": -0.14, "next_configuration_eV": 0.99, "starts_tried": 16}, {"distance_Å": 1.1, "screening": 0.0038, "electrons": "36 σ, 38 π, 16 δ, 4 φ", "spin": 2, "S²": 2.0, "highest_filled_level_eV": -3.49, "dipole_D": -0.04, "next_configuration_eV": 0.27, "starts_tried": 22}, {"distance_Å": 1.2, "screening": 0.00257, "electrons": "36 σ, 39 π, 15 δ, 4 φ", "spin": 2, "S²": 2.01, "highest_filled_level_eV": -3.32, "dipole_D": -0.33, "next_configuration_eV": 0.06, "starts_tried": 41}, {"distance_Å": 1.3, "screening": 0.00167, "electrons": "36 σ, 40 π, 14 δ, 4 φ", "spin": 0, "S²": 1.0, "highest_filled_level_eV": -3.42, "dipole_D": -0.72, "spin_in_other_methods": {"LDA": 2, "PBE0": 2, "ωB97M-V": 2, "Hartree–Fock": 2, "MP2": 2, "CCSD(T)": 2}, "next_configuration_eV": 0.48, "starts_tried": 40}, {"distance_Å": 1.4, "screening": 0.00104, "electrons": "36 σ, 40 π, 14 δ, 4 φ", "spin": 0, "S²": 1.0, "highest_filled_level_eV": -3.17, "dipole_D": -0.75, "spin_in_other_methods": {"LDA": 2, "PBE0": 2, "ωB97M-V": 2, "Hartree–Fock": 2, "MP2": 2, "CCSD(T)": 2}, "next_configuration_eV": 0.47, "starts_tried": 41}, {"distance_Å": 1.5, "screening": 0.000604, "electrons": "36 σ, 40 π, 14 δ, 4 φ", "spin": 0, "S²": 1.01, "highest_filled_level_eV": -2.8, "dipole_D": -0.74, "spin_in_other_methods": {"LDA": 2, "PBE0": 2, "ωB97M-V": 2, "Hartree–Fock": 2, "CCSD(T)": 2}, "next_configuration_eV": 0.45, "starts_tried": 46}, {"distance_Å": 1.6, "screening": 0.000315, "electrons": "36 σ, 40 π, 14 δ, 4 φ", "spin": 0, "S²": 1.01, "highest_filled_level_eV": -2.63, "dipole_D": -0.76, "spin_in_other_methods": {"LDA": 2, "PBE0": 2, "ωB97M-V": 2, "Hartree–Fock": 2, "CCSD(T)": 2}, "next_configuration_eV": 0.28, "starts_tried": 46}, {"distance_Å": 1.8, "screening": -1.17e-05, "electrons": "37 σ, 40 π, 13 δ, 4 φ", "spin": 2, "S²": 2.01, "highest_filled_level_eV": -3.22, "dipole_D": -2.15, "next_configuration_eV": 0.52, "starts_tried": 45}, {"distance_Å": 2.0, "screening": -0.000138, "electrons": "37 σ, 40 π, 13 δ, 4 φ", "spin": 2, "S²": 2.02, "highest_filled_level_eV": -2.96, "dipole_D": -1.82, "spin_in_other_methods": {"Hartree–Fock": 6}, "next_configuration_eV": 0.23, "starts_tried": 48}]}, "convergence_with_the_basis": [{"distance_Å": 0.45, "r²SCAN_eV": {"double_zeta": 2839.4, "triple_zeta": 2807.0, "quadruple_zeta": 2804.0}, "triple_over_quadruple_in_%": 0.1}, {"distance_Å": 0.8, "r²SCAN_eV": {"double_zeta": 368.9, "triple_zeta": 359.2, "quadruple_zeta": 358.0}, "triple_over_quadruple_in_%": 0.4}, {"distance_Å": 1.3, "r²SCAN_eV": {"double_zeta": 29.91, "triple_zeta": 29.35, "quadruple_zeta": 29.16}, "triple_over_quadruple_in_%": 0.7}, {"distance_Å": 1.6, "r²SCAN_eV": {"double_zeta": 4.596, "triple_zeta": 4.49, "quadruple_zeta": 4.448}, "triple_over_quadruple_in_%": 0.9}], "against_VASP": {"about": "How close VASP's PAW files can come. These are other runs than those above: r²SCAN without spin and with Fermi smearing of 0.3 eV, for the pair and its atoms, so that both codes treat spin and occupations alike. The values are free energies. VASP had its PBE-made files, a cubic box of 11 Å and the stated cutoff. Its error is against PySCF with all electrons, and includes those of its frozen cores, its overlapping spheres, its cutoff and its box, and that of PySCF's basis. The box's reached 3.5% in tests with Cs, at 3 eV. VASP's error is given as a percentage only where the all-electron repulsion is over 3 eV. A null is a run that didn't converge or finish, as VASP's may not where its spheres overlap far.", "values": [{"distance_Å": 1.0, "all_electrons_eV": 126.5, "VASP_eV": {"Ti and Hf at 400 eV": 18.22, "Ti_pv and Hf_pv at 400 eV": 136.5, "Ti_sv_GW and Hf_sv_GW at 900 eV": 140.8}, "error_in_%": {"Ti and Hf at 400 eV": -85.6, "Ti_pv and Hf_pv at 400 eV": 7.9, "Ti_sv_GW and Hf_sv_GW at 900 eV": 11.3}}, {"distance_Å": 1.1, "all_electrons_eV": 77.48, "VASP_eV": {"Ti and Hf at 400 eV": 10.35, "Ti_pv and Hf_pv at 400 eV": 89.22, "Ti_sv_GW and Hf_sv_GW at 900 eV": 89.59}, "error_in_%": {"Ti and Hf at 400 eV": -86.6, "Ti_pv and Hf_pv at 400 eV": 15.2, "Ti_sv_GW and Hf_sv_GW at 900 eV": 15.6}}, {"distance_Å": 1.2, "all_electrons_eV": 47.26, "VASP_eV": {"Ti and Hf at 400 eV": 5.002, "Ti_pv and Hf_pv at 400 eV": 56.66, "Ti_sv_GW and Hf_sv_GW at 900 eV": 55.36}, "error_in_%": {"Ti and Hf at 400 eV": -89.4, "Ti_pv and Hf_pv at 400 eV": 19.9, "Ti_sv_GW and Hf_sv_GW at 900 eV": 17.2}}, {"distance_Å": 1.3, "all_electrons_eV": 28.02, "VASP_eV": {"Ti and Hf at 400 eV": 1.117, "Ti_pv and Hf_pv at 400 eV": 34.09, "Ti_sv_GW and Hf_sv_GW at 900 eV": 32.82}, "error_in_%": {"Ti and Hf at 400 eV": -96.0, "Ti_pv and Hf_pv at 400 eV": 21.7, "Ti_sv_GW and Hf_sv_GW at 900 eV": 17.1}}, {"distance_Å": 1.4, "all_electrons_eV": 15.68, "VASP_eV": {"Ti and Hf at 400 eV": -1.578, "Ti_pv and Hf_pv at 400 eV": 18.93, "Ti_sv_GW and Hf_sv_GW at 900 eV": 18.36}, "error_in_%": {"Ti and Hf at 400 eV": -110.1, "Ti_pv and Hf_pv at 400 eV": 20.8, "Ti_sv_GW and Hf_sv_GW at 900 eV": 17.1}}, {"distance_Å": 1.5, "all_electrons_eV": 7.844, "VASP_eV": {"Ti and Hf at 400 eV": -3.188, "Ti_pv and Hf_pv at 400 eV": 9.368, "Ti_sv_GW and Hf_sv_GW at 900 eV": 9.298}, "error_in_%": {"Ti and Hf at 400 eV": -140.6, "Ti_pv and Hf_pv at 400 eV": 19.4, "Ti_sv_GW and Hf_sv_GW at 900 eV": 18.5}}, {"distance_Å": 1.6, "all_electrons_eV": 2.99, "VASP_eV": {"Ti and Hf at 400 eV": -3.995, "Ti_pv and Hf_pv at 400 eV": 3.654, "Ti_sv_GW and Hf_sv_GW at 900 eV": 3.729}}, {"distance_Å": 1.8, "all_electrons_eV": -1.615, "VASP_eV": {"Ti and Hf at 400 eV": -4.335, "Ti_pv and Hf_pv at 400 eV": -1.468, "Ti_sv_GW and Hf_sv_GW at 900 eV": -1.512}}, {"distance_Å": 2.0, "all_electrons_eV": -3.066, "VASP_eV": {"Ti and Hf at 400 eV": -4.096, "Ti_pv and Hf_pv at 400 eV": -3.007, "Ti_sv_GW and Hf_sv_GW at 900 eV": -3.107}}, {"distance_Å": 2.2, "all_electrons_eV": -3.321, "VASP_eV": {"Ti and Hf at 400 eV": -3.7, "Ti_pv and Hf_pv at 400 eV": -3.28, "Ti_sv_GW and Hf_sv_GW at 900 eV": -3.356}}]}, "notes_on_the_results": {"doubts": ["CCSD(T) isn't given at 2 Å, where its two bases seem to have ended in unlike determinants.", "At 1.8 Å a coupled-cluster amplitude is over 0.25, so one determinant describes the pair poorly, and MP2 and CCSD(T) are less sure there.", "At 1.3, 1.4, 1.5, 1.6, 1.8 Å MP2 is over 1.5 eV and over 10% from CCSD(T), so its second order isn't enough there."]}, "run_times": ["a free atom's levels in PySCF, in r²SCAN and then Hartree–Fock, to choose its frozen core, 2 runs (1 atoms): 5 to 20 s each on 16 vCPUs (AMD EPYC).", "all-electron runs of a free atom in PySCF: a search of its configurations in r²SCAN, and then LDA, PBE0, ωB97M-V, Hartree–Fock, MP2 and CCSD(T), 2 runs (1 atoms): 98 to 657 s each on 16 vCPUs (AMD EPYC).", "all-electron runs of the pair at each distance in PySCF: a search of its configurations in r²SCAN, and then LDA, PBE0, ωB97M-V, Hartree–Fock, MP2 and CCSD(T) (2 atoms): 18,974 s on 32 vCPUs (AMD EPYC).", "a search of the pair's configurations, in all-electron Hartree–Fock in PySCF (2 atoms): 10,729 s on 16 vCPUs (AMD EPYC).", "all-electron runs of a free atom in PySCF, from each high-spin filling of its s and d orbitals: r²SCAN, LDA, PBE0, ωB97M-V, Hartree–Fock, MP2 and CCSD(T), 2 runs (1 atoms): 86 to 282 s each on 16 vCPUs (AMD EPYC).", "all-electron r²SCAN single points without spin in PySCF, of the pair and its atoms (2 atoms): 336 s on 16 vCPUs (AMD EPYC)."]}